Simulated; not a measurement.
{"formula": "Li2SeO4·H2O", "space_group": "P2_1", "property": "electronic permittivity and Born charges", "method": {"name": "HSE06 perturbation theory, with the ions held, on the structure from r²SCAN", "program": "dft", "known_error": "In our tests of HSE06 on 19 crystals without moments, the electronic permittivity was typically 2% from the measured one, and at worst 35% too low, but no tested crystal was molecular or hydrogen-bonded."}, "notes": ["The indices and the reflectance, at normal incidence, hold well below the gap and above the vibrations, and the polarisability is by Clausius and Mossotti's relation. A single permittivity is a mean over directions, and the single index and the reflectance follow from the mean electronic permittivity. The principal indices are listed lowest first, and the birefringence is their spread.", "Tensors have x along a and y in the plane of a and b, and a Born tensor is that of the atom at its site's listed position, with a row for each direction of the field. An element's sites are numbered in the structure's order.", "The structure's stability wasn't tested in HSE06.", "The remaining notes are on the crystal's structure and ground state.", "The gap in r²SCAN is typically 20 to 30% too narrow, by our tests."], "structure": {"cell": {"a": 5.568, "b": 4.955, "c": 8.501, "beta": 107.4}, "sites": [["Li", "2a", 0.058, 0, 0.3989], ["Li", "2a", 0.1823, 0.4905, 0.0023], ["H", "2a", 0.4462, 0.0901, 0.3113], ["H", "2a", 0.4775, 0.1834, 0.4863], ["Se", "2a", 0.2175, 0.9916, 0.7931], ["O", "2a", 0.0564, 0.8702, 0.6121], ["O", "2a", 0.1089, 0.8613, 0.9366], ["O", "2a", 0.1736, 0.3209, 0.7909], ["O", "2a", 0.4163, 1.0303, 0.4127], ["O", "2a", 0.4862, 0.4131, 0.1726]], "relaxed_in": "r²SCAN", "starting_structure": "a calculated one from the Materials Project"}, "values": {"electronic_permittivity": 2.28, "refractive_index": 1.51, "principal_refractive_indices": [1.493, 1.511, 1.528], "birefringence": 0.035, "reflectance_below_the_gap": 0.041, "electronic_polarisability_Å3_per_formula_unit": 8.0, "electronic_permittivity_tensor": [[2.24, 0, -0.02], [0, 2.33, 0], [-0.02, 0, 2.27]], "born_charges_e": [{"site": "Li1", "mean": 1.06, "tensor": [[0.95, -0.03, 0.08], [0.06, 1.09, 0.15], [0.04, -0.17, 1.14]]}, {"site": "Li2", "mean": 1.09, "tensor": [[1.17, 0.04, 0.09], [-0.08, 1.06, 0.12], [-0.07, -0.16, 1.05]]}, {"site": "H1", "mean": 0.51, "tensor": [[0.49, 0.12, -0.17], [0.05, 0.51, -0.15], [-0.09, -0.1, 0.52]]}, {"site": "H2", "mean": 0.53, "tensor": [[0.39, 0.02, -0.02], [0.04, 0.69, 0.23], [0.02, 0.19, 0.5]]}, {"site": "Se", "mean": 3.18, "tensor": [[3.07, -0.03, 0], [-0.11, 3.29, -0.04], [-0.01, 0.04, 3.19]]}, {"site": "O1", "mean": -1.35, "tensor": [[-0.98, -0.14, -0.16], [-0.11, -1.26, -0.22], [-0.16, -0.26, -1.82]]}, {"site": "O2", "mean": -1.38, "tensor": [[-1.44, -0.13, 0.37], [-0.13, -1.31, 0.25], [0.46, 0.27, -1.37]]}, {"site": "O3", "mean": -1.34, "tensor": [[-0.96, 0.15, -0.04], [0.26, -1.94, 0.02], [0.01, -0.02, -1.14]]}, {"site": "O4", "mean": -0.98, "tensor": [[-0.95, 0, 0.11], [-0.01, -1.05, 0.04], [0.01, 0.07, -0.94]]}, {"site": "O5", "mean": -1.31, "tensor": [[-1.74, -0.23, -0.25], [-0.22, -1.08, 0], [-0.21, 0.09, -1.12]]}]}, "ground_state": {"method": "r²SCAN", "program": "dft", "energy_above_hull_meV_per_atom": 6, "magnetic_order": "none"}, "run_times": {"this_property": ["HSE06 single point (20 atoms, 12 k-points): 21 s on 16 vCPUs (Intel Xeon).", "HSE06 DFPT permittivity and Born charges with their ground state (20 atoms, 12 k-points, further k-points of its own for the field's response): 64 s on 16 vCPUs (Intel Xeon).", "Together these used 23 vCPU-minutes."]}}